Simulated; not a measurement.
{"formula": "CsEuS2", "space_group": "R-3m", "property": "magnetic ordering temperature, exchange couplings and magnons", "method": {"name": "r²SCAN+U (U = 5.4 eV on Eu) linear response, with a classical Monte Carlo", "program": "The DFT code and UppASD 6.0.2", "known_error": "Our tests had too few crystals with such spins to give its error."}, "notes": ["These values belong to the calculated collinear order, which may well not be the real one, and another order would have others.", "The spins are turned slightly, with all the electrons free to relax, and the energy is mapped on E = −Σ J e·e over pairs of unit vectors, so a positive J favours parallel spins.", "The response is on a k-mesh of 256 points, with 52 empty bands and a smearing of 0.05 eV.", "The Curie–Weiss temperature is much rougher than an ordering temperature, and can have the wrong sign where couplings compete.", "The remaining notes are on the crystal's structure and ground state.", "r²SCAN can make the volume of a compound of divalent Eu 5% too small. It also binds trivalent Eu too weakly, by about 0.6 eV for each Eu atom beyond its usual error, in our test against measurement."], "caution": "Some of these results are doubtful; see the notes after them.", "structure": {"cell": {"a": 4.202, "c": 23.8}, "sites": [["Cs", "3a", 0, 0, 0], ["Eu", "3b", 0, 0, 0.5], ["S", "6c", 0, 0, 0.2277]], "relaxed_in": "r²SCAN+rVV10", "starting_structure": "a calculated one from the Materials Project"}, "values": {"curie_temperature_K": null}, "ground_state": {"method": "r²SCAN+rVV10", "program": "dft", "energy_above_hull_meV_per_atom": 30, "magnetic_order": "ferromagnetic", "kind_of_order_is_decided_in_this_method": false}, "notes_on_the_results": {"notes": ["None of the figures below is given as a value, since its Eu has the moment of the trivalent ion, whose real orbital moment cancels its spin, so that the real crystal may lack the model's spins on Eu.", "In this calculation it is an insulator. That is judged on a k-mesh, between whose points so narrow a gap may close. Its spins are Eu 5.99 μB, with what they induce around them. The moment on S (0.10 μB) counts as induced, and not as a spin.", "The chief couplings in meV, each with the first atom's number of such neighbours: Eu–Eu +0.24 (6 at 4.20 Å), −0.02 (6 at 7.28 Å), −0.04 (6 at 8.40 Å).", "All of one atom's couplings add up to: Eu +1.12 meV. The model fades them out between 7 and 14 Å, and each sum is of the faded ones, though the chief couplings are given whole.", "Cooled in UppASD, the model ends in another collinear order, 0.03 meV per spin below this order. That gain is 4.5% of the cooled state's energy. In that state the Eu–Eu pairs at 9.30 Å that are parallel in this order have a mean cosine of −1.00, and the Eu–Eu pairs at 12.53 Å that are parallel in this order have a mean cosine of −1.00.", "In a classical Monte Carlo (UppASD) the cooled state orders at 2.0 K, against 4.5 K in mean field. That state isn't the collinear order that was calculated. The Curie–Weiss temperature is +4.3 K.", "In our tests this response put near neighbours' couplings up to about 4 meV too far in favour of the order that it started from. With couplings as weak as these, that can decide whether the order is stable, and raise its temperature and its magnons' energies and speeds.", "The remaining notes are on the crystal's structure and ground state.", "Its Eu has a moment of about 6 μB, which marks it as trivalent, or nearly so. The real trivalent ion has no moment in its ground state, since its orbital moment, which is left out here, cancels its spin. r²SCAN+rVV10 also puts its one empty majority-spin 4f level at or just above the Fermi level, which closes any real gap or makes it far too narrow.", "The magnetic order is undecided, since the lowest states are too close to rank with confidence.", "r²SCAN puts europium's filled 4f states too high, which often closes a gap, and then makes its magnetic order unreliable. In that functional the crystal's electrons nearly fill whole bands, so the real one may well be a semiconductor.", "r²SCAN+rVV10 can choose the wrong magnetic order in a metal."]}, "run_times": {"this_property": ["r²SCAN+U single point (4 atoms, 196 k-points, spin-polarised, light settings): 14 s on 4 vCPUs (AMD EPYC).", "r²SCAN+U single point with exchange couplings (4 atoms, 256 k-points, spin-polarised): 2.1 min on 16 vCPUs (AMD EPYC).", "UppASD, classical Heisenberg Monte Carlo temperature scan with the model's ground state (1 spin and 45 couplings per cell, supercells of some thousands of spins): 27 s on 16 vCPUs (Intel Xeon).", "Together these used 42 vCPU-minutes."]}}